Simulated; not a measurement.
{"formula": "Ni9Zn2Sb", "space_group": "P4/mmm", "property": "magnetocrystalline anisotropy and orbital moments", "method": {"name": "r²SCAN with spin–orbit coupling, in the projected form, by second variation, summed by tetrahedra, without the spins' canting", "program": "dft", "known_error": "On 20 ferromagnetic metals in our tests, given their measured structures and orders, it had the measured easy direction for 16 and the anisotropy constant within a factor of two for 10, but another order can reverse its sign. r²SCAN has no unique form for spins that can tilt. On 60 random magnets with small cells, in the DFT code but with smearing, older PAW data and coarser k-meshes, the spin–orbit part in its multicollinear form, which we trust less, differed from the projected form's by a median of 21%, and had the other sign for 6."}, "notes": ["The anisotropy is for 0 K, and includes the dipolar energy. We haven't tested the orbital moments against measurements.", "The remaining notes are on the crystal's structure and ground state.", "r²SCAN can give a metal moments that are too large, or that the real one lacks, and can choose the wrong order."], "caution": "The crystal's structure or ground state is in some doubt; see the notes after the results.", "structure": {"cell": {"a": 3.615, "c": 10.602}, "sites": [["Ni", "1a", 0, 0, 0], ["Ni", "2e", 0, 0.5, 0.5], ["Ni", "2g", 0, 0, 0.3375], ["Ni", "4i", 0, 0.5, 0.1772], ["Zn", "2h", 0.5, 0.5, 0.3399], ["Sb", "1c", 0.5, 0.5, 0]], "relaxed_in": "r²SCAN", "starting_structure": "a calculated one from the Alexandria database"}, "values": {"anisotropy_constant_MJ_per_m3": 0.085, "anisotropy_energy_meV_per_magnetic_atom": 0.0092, "easy_axis": "c", "direction_is_clear_of_the_k_point_error": false, "orbital_moments_μB": {"spins along c": {"Ni2": 0.032, "Ni3": 0.045, "Ni4": 0.02}, "spins along a": {"Ni2": 0.034, "Ni3": 0.04, "Ni4": 0.022}}}, "ground_state": {"method": "r²SCAN", "program": "dft", "energy_above_hull_meV_per_atom": 21, "magnetic_order": "antiferromagnetic", "kind_of_order_is_decided_in_this_method": false}, "notes_on_the_results": {"notes": ["In the calculated order, spins are parallel out to 3.61 Å, and opposed in all of the Ni4–Ni4 pairs at 3.76 Å and in none of the Ni2–Ni4 pairs at 4.27 Å. An element's sites are numbered as they come in the structure. The real crystal's pattern can be another.", "Spin–orbit coupling is added to the collinear state by second variation. In r²SCAN the spin moments within atomic spheres are Ni2 ±0.55, Ni3 ±0.59, Ni4 ±0.34 μB.", "The easy axis comes out as c. Spins at right angles to it, along a, cost 0.0092 meV per magnetic atom more, so K = 0.085 MJ/m³, to within about 0.043 from the k-points and how they are summed. K is too near its error, so which direction is easier isn't settled.", "In meV per magnetic atom, the energy along a less that along c is made of +0.0104 from spin–orbit coupling in second variation with smearing, +0.0022 from removing the smearing and −0.0035 from the dipolar fields between the atoms (without a sample's shape). Half the change in each element's spin–orbit energy is Ni +0.0158, Zn −0.0016, Sb −0.0044. That splits what two elements cause together equally between them, and would add up to the first part if second order were exact.", "Orbital moments are means over a site's atoms, projected on orthogonalised (Löwdin) atomic orbitals, in second variation, and positive where parallel to the atom's spin.", "The dipolar part is summed over the spin density of the run without spin–orbit coupling. It leaves out each atom's field on itself, taking an atom to be all the points that lie nearest to it.", "In its projected form, r²SCAN sees the spin density only along the direction that is being tested, so a tilt of the spins away from that direction has no exchange field. Symmetry lets the spins cant when they lie along some of these directions. The projected form leaves out the energy of that canting, which can exceed the whole anisotropy, and reverse its sign.", "The finest k-mesh has 1,296 points. The directions' energies are summed on it by tetrahedra, which have no smearing but converge more slowly with the k-mesh. The density, the spin and orbital moments and the elements' shares have a Gaussian smearing of 0.1 eV. The PAW data and the cutoff, of 528 eV, are the defaults of the DFT code.", "The remaining notes are on the crystal's structure and ground state.", "The magnetic order is undecided, since the lowest states are too close to rank with confidence."]}, "run_times": {"this_property": ["r²SCAN single point (24 atoms, 162 k-points, spin-polarised): 96 s on 8 vCPUs (Intel Xeon).", "NumPy and SciPy, dipolar sum over the spin density: 23 s on 8 vCPUs (Intel Xeon).", "r²SCAN single point with force-theorem magnetic anisotropy, continued from the converged state, 2 runs (24 atoms, 162 k-points, spin-polarised): 5.6 min and 19 min (1,296-point k-mesh for the non-self-consistent bands) on 8 vCPUs (Intel Xeon).", "Together these used 3.5 vCPU-hours."]}}